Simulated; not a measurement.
{"formula": "ScPd9In2", "space_group": "P4/mmm", "property": "relaxed structure and formation energy", "method": {"name": "r²SCAN", "program": "dft", "known_error": "On alloys and other crystals with few anions or none in our tests, it missed measured formation enthalpies by 0.05 eV per atom and volumes by 1.5% on average. Its competing phases and elements may have used any of our builds. Put on one zero, their energies agreed within 0.13 meV per atom in nine of ten, but about one magnetic run in fifty ended in another state."}, "notes": ["A learned potential took the relaxation's first steps, and DFT finished it. No distortion of lower symmetry was looked for, except any that an order of spins or orbitals brings, so the crystal may be unstable against one.", "The hull is built from a list of measured and predicted phases of these elements, in the same method. Most of those were relaxed by a learned potential and then loosely by DFT, which in a few left the potential's cell as it was.", "In our tests the cohesive energies of 22 transition metals missed by 0.4 eV per atom on average, and a compound carries its elements' errors in proportion.", "The states at the Fermi level are averaged over about 0.1 eV.", "A label such as Pd1 counts that element's sites, in the structure's order.", "The formation energy is relative to hcp Sc (ferromagnetic in r²SCAN, unlike the real metal; the moments lower that metal by about 40 meV per Sc atom), fcc Pd (ferromagnetic in r²SCAN, unlike the real metal; the moments lower that metal by about 10 meV per Pd atom) and tetragonal In.", "Our list of phases has no other structure of this formula, so none was compared."], "values": {"formation_energy_eV_per_atom": -0.611, "energy_above_hull_meV_per_atom": 13, "cohesive_energy_eV_per_atom": 4.42, "band_gap_eV": 0.0, "states_at_fermi_level_per_eV_per_atom": 0.69, "unenhanced_sommerfeld_coefficient_mJ_per_K2_per_mol_of_atoms": 1.63, "density_g_per_cm3": 10.73, "volume_Å3_per_atom": 15.89, "magnetic_order": "none", "dimensions_of_bonding": 3, "is_polar": false, "nearest_neighbours_Å": {"Pd–Pd": 2.81, "Sc–Pd": 2.81, "Pd–In": 2.82}, "neighbours": {"Sc": "12 Pd (8 at 2.81 and 4 at 2.82 Å) [cuboctahedron]", "Pd1": "8 Pd at 2.81 Å and 4 Sc at 2.82 Å [cuboctahedron]", "Pd2": "8 Pd (4 at 2.82 and 4 at 2.85 Å) and 4 In at 2.82 Å [cuboctahedron]", "Pd3": "4 In at 2.82 Å and 8 Pd (4 at 2.82 and 4 at 2.85 Å) [cuboctahedron]", "Pd4": "2 Sc at 2.81 Å, 8 Pd (2 at 2.81 and 6 at 2.82 Å) and 2 In at 2.85 Å [cuboctahedron]", "In": "12 Pd (8 at 2.82 and 4 at 2.85 Å) [cuboctahedron]"}, "shortest_distances_of_other_pairs_Å": {"Sc–Sc": 3.98, "In–In": 3.98}, "lowest_mixture_of_other_formulas": [{"formula": "Pd3In", "space_group": "I4/mmm", "share_of_atoms": 0.667, "formation_energy_eV_per_atom": -0.503, "structure_is_from": "the Materials Project"}, {"formula": "ScPd3", "space_group": "Pm-3m", "share_of_atoms": 0.333, "formation_energy_eV_per_atom": -0.867, "structure_is_from": "the Materials Project"}], "energy_above_that_mixture_meV_per_atom": 13}, "structure": {"cell": {"a": 3.983, "c": 12.022}, "sites": [["Sc", "1a", 0, 0, 0], ["Pd", "1c", 0.5, 0.5, 0], ["Pd", "2e", 0, 0.5, 0.5], ["Pd", "2h", 0.5, 0.5, 0.3308], ["Pd", "4i", 0, 0.5, 0.1645], ["In", "2g", 0, 0, 0.334]], "relaxed_in": "r²SCAN", "before_relaxation": {"source": "a calculated one from the Alexandria database", "space_group": "P4/mmm", "cell": {"a": 4.021, "c": 12.137}, "sites": [["Sc", "1a", 0, 0, 0], ["Pd", "1c", 0.5, 0.5, 0], ["Pd", "2e", 0, 0.5, 0.5], ["Pd", "2h", 0.5, 0.5, 0.3309], ["Pd", "4i", 0, 0.5, 0.1643], ["In", "2g", 0, 0, 0.3346]]}}, "notes_on_the_results": {"notes": ["The relaxed crystal is itself among the listed phases, one from Alexandria.", "No lower state came from starting with parallel spins."]}, "run_times": {"relaxation_and_ground_state": ["The learned potential PET-MAD, first guess at the structure, which DFT may not use (12 atoms): 16 s on 4 vCPUs (AMD EPYC).", "r²SCAN single point, 5 runs (12 atoms): from 6 s (243 k-points, light settings) to 15 s (486 k-points) on 4 vCPUs (AMD EPYC), summing to 53 s.", "r²SCAN relaxation, 2 runs (12 atoms): 11 s (196 k-points, 4 steps) and 14 s (486 k-points, 5 steps) on 16 vCPUs (AMD EPYC).", "r²SCAN single point with band energies (12 atoms, 256 k-points, bands at 126 k-points): 10 s on 16 vCPUs (AMD EPYC).", "Together these used 14 vCPU-minutes."]}}